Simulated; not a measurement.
{"formula": "RbLiInF5", "space_group": "C2/c", "property": "refractive index and optical absorption", "method": {"name": "r²SCAN by independent particles, moved to HSE06's gap, without excitons, local fields, phonons or spin–orbit coupling", "program": "dft", "known_error": "In our tests on 54 crystals with direct gaps over 1.2 eV, it missed the refractive index measured below the gap by 3% on average, while Abbe numbers were about a quarter too high, and absorption near the edge was often only half the measured."}, "notes": ["The onsets rest on HSE06's gap, which is too narrow in such halides, and leave out excitons, which lower a real edge and so take back part of that error. In our tests on five, that gap lay from 1.5 eV under the measured edge of absorption to 0.3 above it.", "The remaining notes are on the crystal's structure and ground state.", "The gap of a halide in r²SCAN is typically 25 to 35% too narrow, by our tests."], "values": {"refractive_index_at_long_wavelengths": 1.41, "electronic_permittivity": 1.98, "refractive_index_at_589_nm": 1.41, "refractive_index_at_589_nm_by_polarisation": {"at 18° from c": 1.41, "at 42° from a": 1.41, "along b": 1.42}, "birefringence_at_long_wavelengths": 0.013, "birefringence_at_589_nm": 0.014, "abbe_number": 88, "onset_of_direct_absorption_at_1_per_μm_eV": 7.59, "onset_above_band_gap_eV": 0.21, "onset_of_direct_absorption_at_10_per_μm_eV": 8.15, "direct_absorption_at_589_nm_per_μm": 0, "efficiency_of_an_ideal_solar_cell_0.5_μm_thick_by_direct_absorption_percent": 0.0}, "structure": {"cell": {"a": 7.319, "b": 9.857, "c": 7.969, "beta": 114.03}, "sites": [["Rb", "4e", 0, 0.3382, 0.25], ["Li", "4e", 0, 0.6917, 0.25], ["In", "4a", 0, 0, 0], ["F", "4e", 0, 0.0635, 0.25], ["F", "8f", 0.0875, 0.1938, 0.6044], ["F", "8f", 0.2074, 0.4296, 0.9031]], "relaxed_in": "r²SCAN", "starting_structure": "a calculated one from the Alexandria database"}, "ground_state": {"method": "r²SCAN", "program": "dft", "energy_above_hull_meV_per_atom": 25, "magnetic_order": "none"}, "notes_on_the_results": {"notes": ["Every transition is moved up by 1.38 eV, which makes the least direct gap 7.39 eV, as in HSE06. That is also its band gap, to within 0.02 eV.", "The transition across r²SCAN's least direct gap, at Γ, is forbidden or nearly so: its Kane energy 2|p|²/m is under 0.01 eV. The first transition at that point whose mean Kane energy is 1 eV or more lies 0.27 eV higher.", "Some polarisation reaches 1 per μm at 7.54 eV, and at 7.75 eV all of them do, a spread of 0.21 eV. The first polarisation lies at 49° from a and the last at 19° from c, 84° apart.", "Up to 14 eV, the mean ε₂, smoothed by 0.1 eV, has peaks of 0.88 at 9.7 eV, 0.94 at 11.7 eV and 1.3 at 13.5 eV."]}, "run_times": {"this_property": ["HSE06 single point with band energies (16 atoms, 3×3×3 k-mesh, bands at 7 k-points): 10 s on 16 vCPUs (AMD EPYC).", "r²SCAN single point with independent-particle optics (16 atoms, 63 k-points, 118 bands, k·p interpolation between the k-points): 2.0 min on 4 vCPUs (Intel Xeon).", "r²SCAN single point with independent-particle optics (16 atoms, 63 k-points, 1 k-point for the optics, 37 empty bands): 27 s on 4 vCPUs (Intel Xeon).", "Together these used 12 vCPU-minutes."]}}